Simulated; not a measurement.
{"formula": "BaY(BO3)2", "space_group": "R-3", "property": "Bader charges", "method": {"name": "r²SCAN, with Bader's analysis of the density", "program": "our DFT code", "known_error": "In our tests on over 100 crystals, our DFT code's and VASP's mean charges of an element differed by 0.01 e in the median, and by about 0.3 e at most, in perchlorates, where our DFT code's match a calculation with all the electrons."}, "notes": ["A Bader charge is not an oxidation state: in a salt it's usually smaller, and in an alloy it also counts how the atoms share the space.", "Our own script averages the atoms' charges, and gives any maximum of the density on a bond between two like atoms of a non-metal or metalloid to those atoms.", "Electrons between the atoms, as in an electride, count as an atom's unless the density has a maximum there.", "The remaining notes are on the crystal's structure and ground state.", "r²SCAN can give a metal moments that are too large, or that the real one lacks, and can choose the wrong order."], "caution": "The crystal's structure or ground state is in some doubt; see the notes after the results.", "values": {"mean_charges_e": {"Ba": 1.69, "Y": 2.32, "B": 2.42, "O": -1.47}, "mean_basin_volumes_Å3": {"Ba": 25.3, "Y": 12.5, "B": 1.6, "O": 17.1}}, "structure": {"cell": {"a": 5.284, "c": 17.82}, "sites": [["Ba", "3a", 0, 0, 0], ["Y", "3b", 0, 0, 0.5], ["B", "6c", 0, 0, 0.2426], ["O", "18f", 0.0472, 0.4506, 0.9102]], "relaxed_in": "r²SCAN", "starting_structure": "a calculated one from the Alexandria database"}, "ground_state": {"method": "r²SCAN", "program": "our DFT code", "energy_above_hull_meV_per_atom": 107, "magnetic_order": "ferromagnetic", "kind_of_order_is_decided_in_this_method": false}, "notes_on_the_results": {"notes": ["The remaining notes are on the crystal's structure and ground state.", "The magnetic order is undecided, since a rougher run with opposed spins, which are slight within the atomic spheres, ended near or below parallel spins and wasn't followed up.", "The crystal's carriers and moments are those of holes in its anions' p bands. A functional without exact exchange spreads such holes too far, and so can a hybrid on the same symmetric structure. A real crystal would probably trap them, on single anions or in bonds between two, and not be a magnetic metal."]}, "run_times": {"this_property": ["Our DFT code, r²SCAN single point with Bader charges (10 atoms, 675 k-points, spin-polarised): 25 s on 16 vCPUs (AMD EPYC)."]}}